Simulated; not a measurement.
{"film": "amorphous InGaZnO₄ of low density (5.53 g/cm³)", "defect": "an oxygen vacancy", "method": "Plane-wave PAW DFT in VASP 6.6.1, with the potentials In_d, Ga_d_GW, Zn, O and H, at 450 eV, in a periodic amorphous cell of about 72 metal atoms, made self-consistent at the one k-point (¼, ¼, ¼). Each run begins with a rough one in PBEsol, which in a charged cell gives a BRMIX warning, as it starts from neutral atoms. Every run is a single point at a structure that r²SCAN relaxed in our DFT code, in a cell that a learned potential had quenched. A defect's structure is a minimum from a search about one site. It needn't be the lowest there, nor its charge the stable one. The cell has one defect for about 100 O, and a uniform background cancels any charge. Its O are matched to the perfect film's by the least movement, which also names any vacant site, and a distance from the defect is from the nearest of that site and its H. The O K edge is the absorption of X-rays by one O's 1s electron, in the dipole approximation, as the mean of three polarisations. The cell is made self-consistent, without spin, with a whole 1s electron or half of one taken from that O and from the cell, in the meta-GGA r²SCAN or LAK. With that density held, the empty levels are found at four special k-points. A line's energy is its level, plus the cost in total energy of the whole hole in the same functional, plus one constant for each method, which puts crystalline ZnO's highest peak at 537.6 eV, the median of seven published spectra, which span 1.1 eV. Lines are Gaussians, 1 eV wide at half height, and there are no vibrations or excitations of a second electron. Everything is for 528 to 548 eV. The edge is where the cross-section first reaches 0.25 Mb, the mean energy is weighted by it, and a peak is a maximum that stands out by 3% of the highest. An initial-state shift is the depth of r²SCAN's 1s level with no hole, less the mean in the perfect cell. For that, the levels of the half of the atoms that lie furthest from the defect are aligned with the perfect cell's. The O is the hydroxyl's, or at a vacancy the one within 4 Å whose level the vacancy changes most, up or down. It's compared with the O at the same site of the perfect film. A film's spectrum would be the mean over all its O. In, Ga and Zn count as bonded to O within 2.65, 2.35 and 2.5 Å, and to H within 2.45, 2.2 and 2.25, and H to O within 1.3.", "film's_making": "The film is modelled by 8 cubic, periodic and stoichiometric cells of 168 atoms, with no surface and no hydrogen of their own. A learned potential cooled each from a melt, at 10 K/ps from 1,900 to 700 K, in a swollen box that it then released, which left it less dense, with wider voids. r²SCAN relaxed the cells to zero pressure, though a cube keeps a shear stress of about 1 GPa, and aged them: it put a vacancy (neutral, and +2) or a proton at each O, or a hydride beside each metal atom, relaxed, undid that and relaxed again, and kept any form that was over 0.04 eV lower with no O–O or metal–metal bond. A wider search can still find lower ones. A sputtered or ALD film isn't made so, and its structure may differ.", "known_errors": "At three sites in r²SCAN with a whole hole, a 3×3×3 mesh in place of the four k-points changed the cross-section by 1% on average, and moved the edge and peaks by at most 0.1 eV, though a faint peak can come or go. No larger cell was tried, and no second code has repeated a spectrum.", "lab_check": "Six measured peaks of crystalline β-Ga₂O₃, In₂O₃ and Mg(OH)₂ were compared with our nearest ones. On the scale that we had fixed beforehand, from the highest peaks of ZnO and MgO, r²SCAN's with a whole hole were 1.0 eV off on average, or 30% of the peaks' spacing, which misses our bar of 15%. That matched different peaks of MgO, so after seeing the spectra we set the scale here on ZnO alone. On it the miss is 0.5 eV (15%) with a whole hole in either functional, which is no fresh test. Half a hole does as well on the oxides, but gives no separate first peak in the hydroxide. The heights weren't checked, and we found no measured spectrum of a film like these or of a defect.", "series": "O K edges: oxygen vacancies in amorphous InGaZnO₄ of low density (5.53 g/cm³)", "cell": {"name": "cell 4, site 86", "atoms_with_no_defect": "In24 Ga24 Zn24 O96", "side_Å": 13.16, "film's_density_g/cm³": 5.53}, "charge": "0", "metals_about_the_vacant_site_in_the_perfect_film": "InGaZn", "atoms_within_4_Å_of_the_defect_or_described_below,_by_their_numbers_in_this_cell,_xyz_in_Å": "the vacant site: 0.00 0.00 0.00; Ga 47: -0.79 -0.66 -1.03; Zn 50: -1.09 0.79 1.11; In 16: 1.12 -1.26 1.18; O 106: 0.84 -1.27 -1.94; O 122: 2.58 -0.11 0.23; O 153: 0.12 -0.12 2.64; Ga 31: 2.33 -0.15 -1.62; O 126: -1.57 0.30 -2.44; O 89: -2.37 1.84 -0.11; O 108: -2.06 -2.06 -0.73; O 165: -2.52 -0.43 1.93; O 166: 1.02 -3.11 0.12; Ga 37: -1.74 2.06 -1.88; O 94: -0.10 2.87 -1.76; O 149: -0.85 2.54 2.14; Ga 32: -3.21 -1.67 0.69; Ga 25: 1.23 -3.12 -1.71; In 6: -1.28 -1.48 3.37; O 78: 2.75 1.43 -2.46", "O": "atom 108", "is": "the most changed O within 4 Å", "neighbours_(and_how_many_O_each_metal_has)": "Ga at 1.87 Å (4 O), Ga at 1.91 Å (3 O), In at 2.12 Å (5 O)", "from_the_defect_Å": 3.0, "in_the_perfect_film": "Ga at 1.86 Å (4 O), Ga at 1.88 Å (4 O), In at 2.13 Å (5 O)", "moved_from_there_Å": 0.05, "initial-state_shift_in_r²SCAN_eV": 0.56, "of_which_the_change_from_the_perfect_film_eV": -0.29, "absorption_in_the_perfect_film": {"cross-section_in_Mb_at_every_0.5_eV_from_528_eV": {"r²SCAN, whole hole": "0.00 0.00 0.00 0.00 0.00 0.00 0.00 0.01 0.03 0.14 0.39 0.74 1.10 1.20 1.16 1.24 1.22 1.15 1.00 0.81 0.74 0.72 0.58 0.44 0.38 0.34 0.31 0.30 0.32 0.32 0.30 0.31 0.30 0.28 0.27 0.30 0.33 0.35 0.34 0.33 0.35", "r²SCAN, half a hole": "0.00 0.00 0.00 0.00 0.00 0.00 0.00 0.02 0.08 0.18 0.30 0.50 0.70 0.82 1.04 1.26 1.37 1.48 1.42 1.24 1.16 1.02 0.78 0.64 0.54 0.46 0.43 0.45 0.43 0.40 0.38 0.36 0.33 0.32 0.34 0.37 0.40 0.39 0.35 0.37 0.39", "LAK, whole hole": "0.00 0.00 0.00 0.00 0.00 0.00 0.00 0.01 0.04 0.16 0.42 0.76 1.10 1.19 1.18 1.27 1.23 1.11 0.95 0.80 0.73 0.66 0.50 0.39 0.35 0.32 0.28 0.26 0.29 0.30 0.30 0.30 0.31 0.29 0.27 0.29 0.33 0.35 0.34 0.33 0.34"}, "peaks_in_eV_(and_Mb)": {"r²SCAN, whole hole": "534.4 (1.20), 535.7 (1.25)", "r²SCAN, half a hole": "536.6 (1.49), 546.1 (0.40)", "LAK, whole hole": "535.6 (1.28)"}, "edge_eV": {"r²SCAN, whole hole": 532.75, "r²SCAN, half a hole": 532.8, "LAK, whole hole": 532.7}, "mean_energy_eV": {"r²SCAN, whole hole": 538.31, "r²SCAN, half a hole": 538.72, "LAK, whole hole": 538.25}}, "absorption_with_the_defect": {"cross-section_in_Mb_at_every_0.5_eV_from_528_eV": {"r²SCAN, whole hole": "0.00 0.00 0.00 0.00 0.00 0.00 0.02 0.08 0.19 0.30 0.44 0.69 1.03 1.20 1.19 1.07 1.03 1.03 0.91 0.81 0.77 0.67 0.55 0.44 0.36 0.33 0.35 0.38 0.35 0.30 0.28 0.27 0.28 0.30 0.35 0.39 0.40 0.37 0.32 0.31 0.35", "r²SCAN, half a hole": "0.00 0.00 0.00 0.00 0.00 0.01 0.05 0.12 0.20 0.27 0.35 0.52 0.80 1.06 1.16 1.15 1.20 1.26 1.23 1.20 1.12 0.92 0.74 0.59 0.49 0.48 0.52 0.49 0.41 0.36 0.33 0.32 0.34 0.37 0.42 0.46 0.44 0.37 0.34 0.36 0.38", "LAK, whole hole": "0.00 0.00 0.00 0.00 0.00 0.00 0.02 0.10 0.20 0.31 0.46 0.72 1.06 1.21 1.18 1.06 1.02 0.99 0.90 0.82 0.73 0.59 0.48 0.41 0.33 0.30 0.31 0.35 0.33 0.29 0.28 0.28 0.29 0.30 0.34 0.39 0.39 0.35 0.31 0.31 0.35"}, "peaks_in_eV_(and_Mb)": {"r²SCAN, whole hole": "534.7 (1.22), 541.5 (0.38), 545.8 (0.41)", "r²SCAN, half a hole": "536.5 (1.26), 541.1 (0.52), 545.6 (0.46)", "LAK, whole hole": "534.6 (1.22), 541.6 (0.35), 545.7 (0.40)"}, "edge_eV": {"r²SCAN, whole hole": 532.28, "r²SCAN, half a hole": 532.33, "LAK, whole hole": 532.26}, "mean_energy_eV": {"r²SCAN, whole hole": 538.33, "r²SCAN, half a hole": 538.63, "LAK, whole hole": 538.25}}, "change_from_the_perfect_film_eV": {"edge": {"r²SCAN, whole hole": -0.47, "r²SCAN, half a hole": -0.47, "LAK, whole hole": -0.44}, "mean energy": {"r²SCAN, whole hole": 0.01, "r²SCAN, half a hole": -0.1, "LAK, whole hole": 0.01}}, "run_times": ["r²SCAN ground state, with core levels and field gradients, in VASP, 2 runs (167 to 168 atoms): 605 to 614 s each on 16 vCPUs (AMD EPYC, Intel Xeon).", "r²SCAN single point with a core hole, and its absorption at that density, in VASP, 2 runs (167 to 168 atoms): 2,031 to 2,098 s each on 16 vCPUs (AMD EPYC, Intel Xeon).", "r²SCAN single point with half a core hole, and its absorption at that density, in VASP, 2 runs (167 to 168 atoms): 1,681 to 2,938 s each on 16 vCPUs (Intel Xeon).", "LAK single point with a core hole, and its absorption at that density, in VASP, 2 runs (167 to 168 atoms): 2,742 to 3,078 s each on 16 vCPUs (AMD EPYC, Intel Xeon).", "LAK ground state, with core levels and field gradients, in VASP, 2 runs (167 to 168 atoms): 904 to 1,189 s each on 16 vCPUs (AMD EPYC)."]}